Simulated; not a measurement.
{"formula": "CsPaV2O8", "space_group": "P-3m1", "property": "effective masses", "method": {"name": "r²SCAN without spin–orbit coupling or phonons, as the bare bands' conductivity masses, averaged over each edge's carriers at 300 K", "program": "The DFT code and BoltzTraP2 26.3.1"}, "notes": ["A carrier's mass is the harmonic mean over directions.", "The distance to the next band is the least at one k-point, among the states within 0.1 eV of the edge.", "In reality an actinide's 5f bands are much changed by spin–orbit coupling and by correlation, which are left out, so the figures for any edge that is made of them are only a rough guide.", "The remaining notes are on the crystal's structure and ground state.", "Few compounds of Pa have been made, so a missing competing phase is likelier than usual.", "Where empty 5f levels set the gap, that in r²SCAN can be far narrower than a hybrid functional's, and we haven't tested it against measurement."], "caution": "Some of these results are doubtful; see the notes after them.", "values": {"electron_mass_mₑ": 2.2, "electron_masses_by_direction_mₑ": {"in the ab plane": 1.5, "along c": 23}, "electron_density_of_states_mass_mₑ": 4.3, "effective_density_of_conduction_states_at_300_K_per_cm3": 2.2e+20, "conduction_bottom_at": "A", "distance_to_the_next_conduction_band_eV": 0.0, "hole_mass_mₑ": 3.2, "hole_masses_by_direction_mₑ": {"in the ab plane": 2.8, "along c": 4.5}, "hole_density_of_states_mass_mₑ": 9.6, "effective_density_of_valence_states_at_300_K_per_cm3": 7.5e+20, "valence_top_at": "M", "distance_to_the_next_valence_band_eV": 0.0}, "structure": {"cell": {"a": 5.853, "c": 8.305}, "sites": [["Cs", "1a", 0, 0, 0], ["Pa", "1b", 0, 0, 0.5], ["V", "2d", "1/3", "2/3", 0.2751], ["O", "2d", "1/3", "2/3", 0.0811], ["O", "6i", 0.1704, 0.8296, 0.3439]], "relaxed_in": "r²SCAN", "starting_structure": "a calculated one from the Alexandria database"}, "ground_state": {"method": "r²SCAN", "program": "dft", "energy_above_hull_meV_per_atom": 0, "magnetic_order": "none"}, "notes_on_the_results": {"notes": ["Two bands meet at the conduction bottom, to within 5 meV.", "With spin–orbit coupling the valence top is at Γ, so the holes' masses may differ from these."], "on_the_method": {"known_error": "We have no test on bands as narrow as its holes', whose masses depend strongly on the functional, and whose real carriers often hop as small polarons."}}, "run_times": {"this_property": ["r²SCAN single point with band energies, 2 runs (12 atoms, 48 k-points): 6 s (bands at 31 k-points) and 8 s (bands at 1 k-point) on 4 vCPUs.", "r²SCAN single point with band energies, 4 runs (12 atoms, 48 k-points): from 7 s (bands at 106 k-points) to 12 s (bands at 320 k-points) on 16 vCPUs (Intel Xeon), summing to 38 s.", "BoltzTraP2, band interpolation and Boltzmann transport (12 atoms, 10 bands, 300 irreducible k-points): 6 s on 4 vCPUs (Intel Xeon).", "Together these used 11 vCPU-minutes."]}}